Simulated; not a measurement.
{"formula": "NdMoO4Br", "space_group": "P-1", "property": "point defect", "of": {"defect": "O vacancy", "site": ["O", "2i", 0.1815, 0.509, 0.4612]}, "method": {"name": "r²SCAN supercell at one k-point, searched from several starting structures in PBEsol, corrected for its size, and set against HSE06's band edges", "program": "VASP 6.6.1, with our DFT code for the band edges and the permittivity, and pydefect 0.10.1 for the correction", "known_error": "Seven anion vacancies' levels were 0.6 eV from measured ones on average; formation energies were 0.5 eV off for Schottky and Frenkel pairs, nearly all in halides, and a like calculation of neutral oxygen vacancies was 0.8 eV off."}, "notes": ["Aligned by the mean electrostatic potential, HSE06's valence-band top lies 0.41 eV below r²SCAN's, and its conduction-band bottom 0.33 eV above r²SCAN's, whose gap is 2.32 eV with the supercell's settings. The 4f electrons of Nd are held in the core, so any band edge, level or trapping that they would bring is left out. Unless it is said below, a deep level stays put while those edges move, so its depth changes by that edge's shift.", "The competing phases have Nd only as trivalent, so a real phase with another valence could raise the defect's least cost.", "The remaining notes are on the crystal's structure and ground state.", "Nd is calculated as trivalent, with its 4f electrons held in the core, so their moment and levels are left out. Its PAW file is pslibrary's, regenerated with an added f projector that was set by agreement with VASP.", "The gap in r²SCAN is usually too narrow, but the 4f levels that are left out, above all Pr's and Tb's, can really lie inside a wide gap, and make the real one narrower still."], "caution": "Some of these results are doubtful; see the notes after them.", "values": {"host_band_gap_eV": 3.06, "stable_charges": [2, 1, 0, -1], "transition_levels": [{"charges": "+2/+1", "above_valence_band_eV": 1.57, "below_conduction_band_eV": 1.49}, {"charges": "+1/0", "above_valence_band_eV": 2.54, "below_conduction_band_eV": 0.52}, {"charges": "0/-1", "above_valence_band_eV": 2.85, "below_conduction_band_eV": 0.22}], "formation_energy_with_fermi_level_at_valence_band_top_eV": {"+2": -1.34, "+1": 0.23, "0": 2.77, "-1": 5.62}, "formation_energy_with_fermi_level_in_mid_gap_eV": 1.72, "growth_for_these_energies": {"favours_the_defect": "most", "chemical_potentials_from_elements_at_0_K_eV": {"O": -2.56}, "in_equilibrium_with": ["solid MoO₂ from the Materials Project", "solid NdOBr from the Materials Project"]}, "opposite_growth": {"chemical_potentials_from_elements_at_0_K_eV": {"O": -2.52}, "in_equilibrium_with": ["Br₂ gas at 1000 K and 1 bar", "solid Nd₂Mo₃O₁₂ from the Materials Project", "solid NdOBr from the Materials Project"], "adds_to_formation_energy_eV": 0.03}, "unpaired_electrons": {"+2": 0, "+1": 1, "0": 0, "-1": null}}, "structure": {"cell": {"a": 6.975, "b": 7.435, "c": 11.295, "alpha": 106.49, "beta": 106.85, "gamma": 92.25}, "sites": [["Nd", "2i", 0.1032, 0.3577, 0.2319], ["Nd", "2i", 0.1428, 0.1256, 0.731], ["Mo", "2i", 0.2343, 0.8191, 0.1341], ["Mo", "2i", 0.2745, 0.5895, 0.6314], ["O", "2i", 0.109, 0.021, 0.1794], ["O", "2i", 0.1246, 0.6628, 0.1994], ["O", "2i", 0.1635, 0.7932, 0.6972], ["O", "2i", 0.1761, 0.7326, 0.9652], ["O", "2i", 0.1815, 0.509, 0.4612], ["O", "2i", 0.19, 0.4295, 0.7025], ["O", "2i", 0.4629, 0.3683, 0.3218], ["O", "2i", 0.4957, 0.8685, 0.2066], ["Br", "2i", 0.2449, 0.0338, 0.4827], ["Br", "2i", 0.3056, 0.288, 0.0196]], "relaxed_in": "r²SCAN", "starting_structure": "a calculated one from the Materials Project"}, "ground_state": {"method": "r²SCAN", "program": "our DFT code", "energy_above_hull_meV_per_atom": 0, "magnetic_order_without_4f_moments": "none"}, "notes_on_the_results": {"notes": ["Charges from +2 to −2 were calculated, in a supercell of 56 atoms whose images lie 10.0 Å apart. There, at one mean-value k-point, away from Γ, VASP relaxed about 19 defect structures with PBEsol, and then, with r²SCAN, the best at each charge that the defect held. A relaxation stops, often at its first step in the second functional, once it is predicted to gain under 4 meV more in the first or 8 meV in the second, and that gain is counted. One that runs out of steps may have up to 50 meV left. The size correction (after Kumagai and Oba) uses a static permittivity of 8.5 to 10.4 by axis. Of three sites it is on the one that is lowest at a charge of +2, by 0.40 and 0.58 eV in PBEsol. Its other charges were started only there, and on another site its levels may differ. Of the eight sites that O has, only three were calculated.", "At a charge of +2, one Mo atom nearby moves 1.7 Å away from the site, and then has 4 O at 1.72 to 2.23 Å and 1 Br at 2.56 Å. At a charge of +1, with one unpaired electron and 80% of the atoms' spin on one Mo, one Mo atom nearby moves 1.7 Å away from the site, and then has 3 O at 1.74 to 1.83 Å. At a charge of 0, its nearest Mo (at first 1.75 Å away) moves about 0.1 Å outwards. At a charge of −1, with three unpaired electrons and 86% of the atoms' spin on two Mo, its nearest Mo (at first 1.75 Å away) moves about 0.65 Å outwards.", "At a charge of +1 the defect can capture a hole from the valence-band top, which frees 1.58 eV. Its luminescence isn't settled, since the defect has no clear centre, which the size correction needs for a change of charge with the atoms held, so these numbers are only for information. The atoms then move, and give 0.90 eV to phonons, so the emission peaks at 0.68 eV. Of that relaxation, 0.16 eV is the correction for the cell's size, mostly for the ions' polarisation beyond it. The motion and its forces are only those within the cell. By the forces that set off that motion, the phonons' mean energy is 68 meV, and so the Huang–Rhys factor is 13. That makes the band 0.58 eV wide at half its height in the cold, and 0.62 eV at 300 K. The two states' parabolas cross 0.13 eV up, which is the classical barrier to capture without light. Any error in HSE06's gap passes into these energies. Stiff modes rule the phonons' mean energy, and far softer ones may rule the atoms' motion, so that Huang–Rhys factor can't be trusted. In our tests in GaN, this method's emission peaks were 0.15 to 0.9 eV too low.", "The spin isn't settled, since with one unpaired electron the charge of −1 lies only about 0.09 eV higher than with three.", "Where this defect's charge is +2, an atom has left its site, or a carrier lies some way off, so the defect has no clear centre. The size correction's point charge is then put at whichever of several places, among the defect's parts, makes the correction largest. One point charge describes so extended a defect only roughly, so that energy and its levels are less sure.", "Br₂ and O₂ are taken as no richer than at 1000 K and 1 bar, and all else is at 0 K. With the Fermi level less than 0.67 eV above the valence-band top its energy is below zero, so it would form until it had pushed the Fermi level back.", "The level (0/−1) lies inside r²SCAN's own conduction band, and would leave the gap if it moved with that edge to HSE06's. By this method, the last electron at a charge of −1 is bound hardly more deeply, if at all, than one that traps itself in the perfect crystal, which gains 0.67 eV with its self-interaction avoided. So it may belong or pass to the host, and that charge may not be stable. Each charge's spin was chosen at a k-point that splits degenerate levels, and in PBEsol unless another came close there, so a higher one may be the true one. Only the nearest neighbours are listed, so longer bonds may be left out. In such a compound of Mo, HSE06's gap may be too wide as well as too narrow, and the levels' depths err with it. The edges' error also passes into the formation energies of charged states, and of those with a shallow or localised carrier.", "At +2 the search also started with the cation that has lost its O bonded to another anion nearby. The sites were compared without such starts, which only the reported one had. Where that left a charge with several likely forms, r²SCAN relaxed each, and chose among them. A lower form that none of the starts leads to isn't ruled out.", "Another form of this crystal is 2 meV per atom lower, so this one may be unstable to a distortion that this supercell can't hold."]}, "run_times": {"this_property": ["Our DFT code, r²SCAN single point (28 atoms, 24 k-points): 8 s on 16 vCPUs (AMD EPYC).", "Our DFT code, HSE06 single point with band energies (28 atoms, 24 k-points, bands at 3 k-points): 5.3 min on 32 vCPUs (Intel Xeon).", "Our DFT code, r²SCAN single point with band energies (28 atoms, 48 k-points, bands at 4 k-points): 14 s on 16 vCPUs (AMD EPYC).", "Our DFT code, r²SCAN DFPT Γ-point phonons, permittivity and Born charges with their ground state (28 atoms, 36 k-points, 144-point k-mesh for the field's response in a reduced basis): 98 min on 16 vCPUs (AMD EPYC).", "pydefect, finite-size charge corrections, 24 runs: 2 to 7 s each on 4 vCPUs, summing to 66 s.", "Its runs, timed or not, include those on the perfect crystal, and any on an element, but not those behind its hull of competing phases."]}}